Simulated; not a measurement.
{"formula": "PuHfF6", "space_group": "Fm-3m", "property": "magnetic ground state among collinear orders", "method": {"name": "r²SCAN", "program": "dft", "known_error": "On compounds of Ce, Yb and the actinides in our tests, it told rightly whether a magnet has a net moment or is an antiferromagnet in 29 of 41, and gave moments to 30 of 43 that have no magnetic order."}, "notes": ["The moments are spins alone, and a site's is that within a sphere whose radius is about 0.4 of its atom's shortest bond.", "The values with spin–orbit coupling rest on a further run, with no atom moved and the spins started along c. All the others leave it out. A small change in an actinide's spin doesn't show that the coupling matters little.", "The polarisation is averaged over about 0.1 eV.", "A partly filled 5f shell has several states in r²SCAN, and a calculation can end in one that is up to 0.1 eV per atom above the lowest, with another gap and another ranking of the magnetic orders. In our tests, r²SCAN's volumes for metals with moments on plutonium ran from 6% too small to 10% too large.", "The moments on plutonium are the spins alone, without the orbital moment, which opposes the spin and is usually as large or larger. The real moments on plutonium, and their order, may be quite different, and in many such metals they vanish. With five 5f electrons plutonium's real moment is about 1 μB at most, and with six it is zero, so a larger spin here doesn't mean a larger real moment.", "Without a U, r²SCAN can turn an insulating oxide or halide with moments into a metal.", "r²SCAN can give a metal moments that are too large, or that the real one lacks, and can choose the wrong order."], "caution": "Some of these results are doubtful; see the notes after them.", "values": {"magnetic_order": "ferromagnetic", "kind_of_order_is_decided_in_this_method": false, "net_moment_μB_per_formula_unit": 5.96, "magnetisation_T": 0.39, "site_moments_μB": {"Pu": 5.1, "Hf": 0.03}, "spin_polarisation_at_fermi_level_percent": 91, "with_spin_orbit": {"sizes_of_spin_moments_μB": {"Pu": 4.91}, "net_spin_moment_μB_per_formula_unit": 5.82}, "without_it_on_the_same_k_points": {"sizes_of_spin_moments_μB": {"Pu": 5.1}, "net_spin_moment_μB_per_formula_unit": 5.98}, "list_of_orders_from_another_structure_or_filling": [{"order": "parallel spins", "energy_meV_per_magnetic_atom": 0}, {"order": "spins opposed in half of the Pu–Pu pairs at 6.30 Å", "energy_meV_per_magnetic_atom": 6.9}, {"order": "spins opposed in all of the Pu–Pu pairs at 6.30 Å", "energy_meV_per_magnetic_atom": 9.8}]}, "structure": {"cell": {"a": 8.917}, "sites": [["Pu", "4a", 0, 0, 0], ["Hf", "4b", 0.5, 0.5, 0.5], ["F", "24e", 0.2746, 0, 0]], "relaxed_in": "r²SCAN", "starting_structure": "a calculated one from the Alexandria database"}, "ground_state": {"method": "r²SCAN", "program": "dft", "energy_above_hull_meV_per_atom": 171}, "notes_on_the_results": {"notes": ["By their coarse meshes of k-points, the list's energies can be several meV off.", "The runs in the list of orders had another structure, spin state or filling of the orbitals than the ground state, so their energies don't measure the coupling of its spins.", "The magnetic order is undecided, since the lowest states are too close to rank with confidence. One of them has opposed spins and no net moment, and the values are for another.", "This is the lowest state found from ten collinear starts. The list's distances and energies, per Pu, are from rougher runs with fewer k-points, on one structure close to the final one. With the two compared states relaxed and with the full k-points, the best other state lies 2.0 meV per Pu higher.", "Parallel spins gain 315 meV per Pu on leaving the crystal's symmetry, under which the electrons share a degenerate level's orbitals equally. That comes from filling some of those orbitals rather than others, together with the distortion, and mostly from the filling if the atoms hardly move.", "Spin–orbit coupling, which the search of orders leaves out, splits an f shell's levels by itself, so the real crystal may gain nothing by distorting.", "A distortion to a lower symmetry strains the crystal by up to 0.6% and shifts atoms by up to 0.02 Å, which is averaged out in the structure that is given. Before that averaging, Pu has 6 F (2 at 2.42 and 4 at 2.47 Å).", "It isn't a half-metal: the minority spin has a gap of 7.82 eV, but the Fermi level lies 0.22 eV above it. DFT can miss strong correlation in the 5f bands of plutonium, so the real states at the Fermi level may be quite different.", "Spin–orbit coupling takes the ground state's density of states at the Fermi level from 0.39 to 0.00 per eV per atom."]}}